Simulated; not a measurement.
{"material": "amorphous SiO₂/largely crystalline HfO₂ with an oxide layer of 50% Be and 50% Ti", "family": "dipole layers between amorphous silica and largely crystalline hafnia", "design": {"dopant": "Ti", "codopant": "Be", "share": 50}, "added_cations_1e14_per_cm2": {"Be": 3.63, "Ti": 3.63}, "method": "Learned potentials made this structure. NEP89 quenched the two films, and PET-MAD relaxed them, and then, with every mass set to 25 u, melted the middle of the stack at 5000 K, held it at 3200 K for 4.5 ps, cooled it to 1400 K in 9 ps and then to 100 K, and relaxed it. r²SCAN at 500 eV (PAW, Γ point, dipole correction) then relaxed it for up to 12 steps, towards 0.12 eV/Å. Atoms tagged 0 stayed where the potentials put them, and those tagged 2 moved as one body. The undoped stacks' and crystalline oxides' values were calculated beforehand in the DFT code, with the same PAW files. A threshold shift is the vacuum step of a blank, which is the same stack with a layer of HfO₂, less this stack's.", "check_against_measurements": "This method missed its check: for six elements, differences between mean shifts were 0.32 V off, where 0.25 was allowed and predicting no change gives 0.44. That supports a large change's direction, and not its size. The other quantities are unchecked. No measured shift was compared for Be. Measured with Ti alone, in other stacks: about +0.25 V for 1 nm of its oxide (Maeng et al., Applied Physics Letters 96, 082905, 2010).", "limits": "There is no silicon channel, gate metal or fixed charge, and the layer was put at the interface by hand. The potentials have no explicit long-range electrostatics. PET-MAD's energies favour large dipoles more than r²SCAN's do, so it probably exaggerates differences between layers. The slab's free faces can set its gap. The melt's height is fixed by an assumed volume for each oxide, which the added thickness mostly repeats.", "note": "This is one small glass. Its step scatters from glass to glass by 0.6 to 1.2 V, depending on the layer, so only the mean of many is a prediction. A state's shares are as the DFT code divides it among the atoms, and another division would give other shares.", "zero_of_the_shifts": "The blank only adds HfO₂ to HfO₂, which should shift nothing, yet its vacuum step lies 0.26 ± 0.05 V from that of the stack with no layer, for an unknown cause. So the zero of these shifts is unsure by about that much, and those from the blank were mostly more negative than the measured ones.", "threshold_shift_of_all_cells_V": {"mean": 0.081, "standard_error": 0.068, "cells": 128, "mean_from_the_stack_with_no_layer": 0.345}, "r2SCAN": {"vacuum_step_hafnia_less_silica_eV": -1.103, "slab_gap_eV": 3.223, "highest_filled_state_shares": {"O": 0.92, "Si": 0.01, "Hf": 0.05, "Be": 0.02, "Ti": 0.01}, "lowest_empty_state_shares": {"O": 0.2, "Si": 0.0, "Hf": 0.05, "Be": 0.01, "Ti": 0.75}, "threshold_shift_V": -0.592, "largest_force_left_eV_per_angstrom": 0.061, "dopants": {"Be": {"effective_coordination_number": 3.13, "oxygen_bond_angstrom": 1.56, "share_of_its_oxygens_on_Si": 0.36, "share_of_its_oxygens_on_Hf": 0.45}, "Ti": {"effective_coordination_number": 4.17, "oxygen_bond_angstrom": 1.856, "share_of_its_oxygens_on_Si": 0.53, "share_of_its_oxygens_on_Hf": 0.35}}, "Si_O_Si_bridges": 40, "oxygens_on_one_Si": 15, "O_O_bonds": 0}, "structure_from_the_learned_potentials": {"cell_angstrom": [10.5, 10.5, 28.0], "elements": "O O O O O Si Si O O O O O O O Si O O Si O O O Si Si Si Si O O Si O O O Si O Si O O O O O O O Si O O O Si O Si O O Si Si O O Si O Si O O Si Si O O O Si O Si O O Si O Si O O O O Hf Hf O Hf Hf O O O O O O O O Hf O O Hf Hf O Hf O Hf Hf O O O Hf O Hf Hf O Hf O Hf O O O O Hf O Hf Hf O Hf O Hf O Hf O O O O O O O O O O O O O O O Hf Hf Hf O O Be Ti O O Ti O O Ti Be Ti O Be O O O Be O O O O", "tags": "00010000110000011110000101110100111110010010011010111110110100111001111021121221221111122221212221111121122211212212122211121112221211222121211211111111111111111111", "positions_angstrom": [[8.595, 2.858, 5.107], [7.49, 2.323, 7.418], [4.572, 2.184, 7.702], [4.521, 4.378, 12.139], [8.938, 7.068, 8.359], [7.246, 3.088, 6.008], [4.482, 1.883, 6.113], [7.182, 4.684, 6.291], [7.118, 3.113, 11.427], [2.96, 0.824, 9.469], [0.291, 10.341, 7.772], [3.583, 8.041, 5.656], [9.866, 8.601, 6.066], [5.073, 6.066, 6.22], [10.054, 2.414, 5.71], [9.448, 4.097, 12.057], [2.352, 3.102, 11.288], [4.424, 1.537, 9.16], [3.504, 4.831, 9.698], [5.875, 2.416, 5.429], [7.478, 7.368, 6.257], [3.532, 6.531, 6.26], [8.811, 2.454, 8.34], [4.699, 5.815, 12.878], [6.568, 6.095, 6.794], [8.939, 3.571, 9.458], [3.617, 8.739, 10.348], [9.089, 1.208, 15.686], [2.935, 6.519, 7.78], [1.125, 5.328, 12.232], [10.207, 0.818, 5.372], [3.209, 9.513, 6.243], [3.336, 9.43, 12.926], [9.431, 0.682, 11.194], [1.516, 7.915, 11.522], [1.31, 9.971, 15.478], [8.901, 1.137, 9.309], [2.65, 5.409, 5.446], [6.499, 6.269, 8.415], [4.764, 2.629, 10.263], [4.184, 0.282, 5.868], [2.167, 3.931, 5.987], [1.146, 5.928, 9.608], [8.343, 9.506, 7.884], [10.048, 2.59, 7.32], [7.694, 6.693, 9.449], [1.517, 3.411, 13.974], [9.527, 10.202, 8.782], [7.725, 5.45, 10.449], [0.786, 3.398, 5.283], [3.769, 3.755, 10.871], [3.066, 8.281, 11.797], [9.858, 9.819, 10.344], [5.196, 0.077, 9.16], [0.795, 6.514, 11.107], [2.064, 4.099, 7.621], [3.694, 9.861, 9.244], [3.715, 6.87, 12.168], [1.741, 9.798, 5.648], [8.31, 4.046, 10.89], [8.673, 8.107, 7.09], [3.147, 9.31, 7.845], [9.752, 6.656, 11.455], [6.192, 6.369, 12.579], [6.784, 7.795, 12.031], [3.262, 2.797, 5.582], [2.335, 5.307, 8.692], [7.204, 7.878, 10.449], [5.711, 8.95, 12.288], [4.875, 9.918, 13.287], [8.001, 8.091, 13.035], [0.245, 10.005, 6.182], [3.971, 2.713, 22.826], [5.108, 2.77, 19.258], [5.14, 4.498, 17.131], [1.529, 2.712, 22.886], [8.789, 0.867, 18.778], [2.679, 4.462, 22.461], [9.179, 7.962, 20.872], [1.014, 9.71, 17.304], [0.09, 6.211, 21.362], [9.22, 9.717, 22.822], [10.328, 8.13, 14.435], [2.394, 8.236, 17.65], [10.307, 7.919, 17.265], [7.614, 6.131, 15.528], [7.55, 1.062, 16.331], [9.219, 2.716, 22.825], [6.778, 2.714, 22.879], [2.678, 0.962, 22.46], [6.459, 0.964, 21.061], [7.904, 6.219, 18.543], [7.925, 4.464, 22.453], [3.783, 4.434, 18.737], [1.529, 9.71, 22.885], [0.092, 2.714, 21.356], [9.181, 0.97, 20.868], [5.895, 2.692, 16.182], [3.975, 1.154, 18.786], [7.718, 9.623, 18.446], [5.219, 6.161, 19.166], [5.179, 0.997, 17.145], [2.678, 7.961, 22.462], [2.65, 2.803, 19.069], [1.252, 6.301, 17.55], [5.34, 6.214, 21.352], [6.454, 4.464, 21.062], [7.925, 7.963, 22.454], [5.465, 7.882, 17.198], [2.843, 4.394, 15.172], [3.931, 0.964, 20.874], [9.482, 0.219, 14.513], [6.778, 6.214, 22.878], [3.972, 9.716, 22.832], [9.029, 7.98, 18.772], [3.93, 7.968, 20.875], [4.027, 7.835, 18.753], [7.928, 0.964, 22.452], [1.207, 0.963, 21.07], [0.094, 9.712, 21.355], [10.383, 6.192, 19.233], [8.973, 4.29, 18.721], [2.702, 6.192, 19.0], [5.341, 2.714, 21.353], [9.328, 2.787, 15.293], [4.112, 2.893, 15.417], [10.472, 2.638, 19.155], [1.205, 4.464, 21.075], [1.531, 6.211, 22.893], [3.974, 6.214, 22.829], [10.253, 9.72, 19.23], [6.779, 9.715, 22.88], [9.933, 0.808, 17.08], [2.034, 0.686, 18.227], [9.176, 4.47, 20.87], [3.927, 4.468, 20.872], [9.22, 6.213, 22.834], [7.93, 2.612, 18.954], [1.207, 7.958, 21.073], [6.3, 9.749, 16.595], [5.34, 9.715, 21.356], [6.424, 6.018, 17.212], [4.734, 9.727, 19.188], [6.456, 7.965, 21.063], [1.376, 2.076, 18.721], [8.537, 7.61, 14.647], [8.075, 0.677, 12.014], [7.606, 4.088, 16.903], [8.958, 4.546, 15.623], [6.731, 2.644, 14.307], [9.707, 5.762, 14.203], [0.901, 3.359, 12.324], [0.11, 9.671, 14.626], [6.741, 1.867, 12.694], [5.334, 9.812, 14.836], [9.855, 5.562, 12.583], [2.419, 4.561, 17.14], [7.831, 8.738, 15.849], [1.562, 6.202, 15.483], [0.469, 6.736, 14.612], [4.27, 5.591, 14.407], [10.071, 4.865, 17.023], [0.058, 1.667, 11.665], [5.194, 0.92, 12.718]]}, "structure_after_r2SCAN": {"cell_angstrom": [10.5, 10.5, 28.0], "elements": "O O O O O Si Si O O O O O O O Si O O Si O O O Si Si Si Si O O Si O O O Si O Si O O O O O O O Si O O O Si O Si O O Si Si O O Si O Si O O Si Si O O O Si O Si O O Si O Si O O O O Hf Hf O Hf Hf O O O O O O O O Hf O O Hf Hf O Hf O Hf Hf O O O Hf O Hf Hf O Hf O Hf O O O O Hf O Hf Hf O Hf O Hf O Hf O O O O O O O O O O O O O O O Hf Hf Hf O O Be Ti O O Ti O O Ti Be Ti O Be O O O Be O O O O", "tags": "00010000110000011110000101110100111110010010011010111110110100111001111021121221221111122221212221111121122211212212122211121112221211222121211211111111111111111111", "positions_angstrom": [[8.595, 2.858, 5.107], [7.49, 2.323, 7.418], [4.572, 2.184, 7.702], [4.572, 4.35, 12.086], [8.938, 7.068, 8.359], [7.246, 3.088, 6.008], [4.482, 1.883, 6.113], [7.182, 4.684, 6.291], [7.167, 3.054, 11.274], [3.02, 0.766, 9.507], [0.291, 10.341, 7.772], [3.583, 8.041, 5.656], [9.866, 8.601, 6.066], [5.073, 6.066, 6.22], [10.054, 2.414, 5.71], [9.496, 4.026, 11.994], [2.399, 3.054, 11.167], [4.459, 1.497, 9.145], [3.528, 4.852, 9.683], [5.875, 2.416, 5.429], [7.478, 7.368, 6.257], [3.532, 6.531, 6.26], [8.811, 2.454, 8.34], [4.812, 5.778, 12.836], [6.568, 6.095, 6.794], [9.007, 3.605, 9.403], [3.717, 8.651, 10.308], [9.327, 0.978, 15.406], [2.935, 6.519, 7.78], [1.192, 5.262, 12.146], [10.207, 0.818, 5.372], [3.209, 9.513, 6.243], [3.426, 9.388, 12.867], [9.478, 0.615, 11.222], [1.595, 7.875, 11.464], [1.595, 9.748, 15.222], [8.914, 1.138, 9.309], [2.65, 5.409, 5.446], [6.499, 6.269, 8.415], [4.814, 2.605, 10.228], [4.184, 0.282, 5.868], [2.167, 3.931, 5.987], [1.128, 5.917, 9.563], [8.343, 9.506, 7.884], [10.048, 2.59, 7.32], [7.712, 6.678, 9.43], [1.691, 3.271, 13.848], [9.527, 10.202, 8.782], [7.762, 5.439, 10.429], [0.786, 3.398, 5.283], [3.816, 3.739, 10.812], [3.146, 8.226, 11.764], [9.876, 9.784, 10.328], [5.244, 0.045, 9.113], [0.842, 6.489, 11.074], [2.064, 4.099, 7.621], [3.754, 9.81, 9.238], [3.762, 6.823, 12.217], [1.741, 9.798, 5.648], [8.357, 4.027, 10.833], [8.673, 8.107, 7.09], [3.147, 9.31, 7.845], [9.807, 6.611, 11.444], [6.275, 6.36, 12.484], [6.879, 7.797, 11.987], [3.262, 2.797, 5.582], [2.335, 5.307, 8.692], [7.289, 7.886, 10.412], [5.796, 8.95, 12.18], [4.965, 9.859, 13.233], [8.092, 8.074, 13.0], [0.245, 10.005, 6.182], [4.284, 2.482, 22.576], [5.398, 2.545, 18.998], [5.368, 4.31, 16.903], [1.843, 2.482, 22.636], [9.115, 0.678, 18.558], [2.992, 4.231, 22.211], [9.492, 7.731, 20.622], [1.289, 9.5, 17.044], [0.404, 5.98, 21.112], [9.533, 9.486, 22.572], [10.568, 7.932, 14.213], [2.658, 8.031, 17.439], [10.574, 7.704, 17.025], [7.82, 5.936, 15.313], [7.771, 0.834, 15.984], [9.532, 2.486, 22.575], [7.091, 2.483, 22.629], [2.991, 0.731, 22.21], [6.772, 0.734, 20.811], [8.188, 6.03, 18.312], [8.238, 4.233, 22.203], [4.046, 4.21, 18.516], [1.842, 9.48, 22.635], [0.405, 2.483, 21.106], [9.495, 0.739, 20.618], [6.132, 2.51, 16.011], [4.238, 0.93, 18.556], [7.996, 9.455, 18.281], [5.508, 5.94, 18.933], [5.458, 0.798, 16.944], [2.991, 7.73, 22.212], [2.93, 2.58, 18.876], [1.522, 6.105, 17.338], [5.654, 5.984, 21.102], [6.768, 4.234, 20.812], [8.239, 7.732, 22.204], [5.724, 7.66, 16.973], [3.09, 4.19, 15.022], [4.244, 0.734, 20.624], [9.775, 0.012, 14.226], [7.092, 5.984, 22.628], [4.285, 9.486, 22.582], [9.289, 7.8, 18.523], [4.243, 7.737, 20.625], [4.303, 7.617, 18.507], [8.241, 0.734, 22.202], [1.52, 0.732, 20.82], [0.407, 9.481, 21.105], [10.676, 5.956, 18.988], [9.248, 4.1, 18.482], [2.993, 5.977, 18.766], [5.654, 2.483, 21.103], [9.549, 2.571, 15.052], [4.344, 2.671, 15.239], [10.768, 2.391, 18.89], [1.518, 4.234, 20.825], [1.844, 5.981, 22.643], [4.287, 5.984, 22.579], [10.561, 9.498, 18.981], [7.092, 9.484, 22.63], [10.166, 0.557, 16.795], [2.316, 0.492, 17.938], [9.489, 4.239, 20.62], [4.24, 4.237, 20.622], [9.533, 5.982, 22.584], [8.229, 2.401, 18.702], [1.52, 7.727, 20.823], [6.542, 9.553, 16.45], [5.653, 9.484, 21.106], [6.673, 5.814, 17.004], [5.037, 9.503, 18.919], [6.77, 7.734, 20.813], [1.673, 1.868, 18.454], [8.769, 7.448, 14.516], [8.103, 0.622, 12.002], [7.837, 3.899, 16.722], [9.152, 4.326, 15.404], [6.949, 2.671, 14.147], [9.907, 5.603, 14.09], [0.981, 3.267, 12.245], [0.393, 9.461, 14.368], [6.786, 1.847, 12.584], [5.503, 9.609, 14.736], [9.972, 5.456, 12.494], [2.627, 4.313, 16.957], [8.129, 8.527, 15.794], [1.811, 6.007, 15.28], [0.7, 6.533, 14.423], [4.512, 5.473, 14.379], [10.3, 4.657, 16.772], [0.118, 1.603, 11.638], [5.245, 0.894, 12.748]]}, "run_times": ["melt and quench of 2 cells with the learned potential PET-MAD, 64 runs (164 atoms): 2,217 to 6,527 s each on 4 vCPUs (AMD EPYC, Intel Xeon).", "r²SCAN relaxation, 128 runs (164 atoms): 104 to 839 s each on 16 vCPUs (AMD EPYC, Intel Xeon).", "HSE06 single point, 4 runs (164 atoms): 380 to 562 s each on 16 vCPUs (AMD EPYC)."]}